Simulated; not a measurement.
{"formula": "Rh4Ga21", "space_group": "Cmce", "property": "electric field gradients and quadrupole couplings", "method": {"name": "r²SCAN", "program": "dft", "known_error": "In our tests on 74 crystals, 83 quadrupole couplings of various elements lay typically 10% from the measured ones, and within 25% four times in five, though small ones can be far off."}, "notes": ["The gradients are for atoms at rest. Vzz is the tensor's principal value of largest size. A coupling is the size of eQVzz/h, for the isotope's tabulated quadrupole moment Q (Stone, IAEA, INDC(NDS)-0833, 2021). A site's number counts its element's sites in the structure's order."], "caution": "Some of these results are doubtful; see the notes after them.", "structure": {"cell": {"a": 39.87, "b": 6.467, "c": 6.47}, "sites": [["Rh", "8d", 0.0605, 0, 0], ["Rh", "8d", 0.1818, 0, 0], ["Ga", "4a", 0, 0, 0], ["Ga", "8d", 0.1207, 0, 0], ["Ga", "8d", 0.243, 0, 0], ["Ga", "16g", 0.0346, 0.1476, 0.3525], ["Ga", "16g", 0.0854, 0.1501, 0.65], ["Ga", "16g", 0.1528, 0.1466, 0.6457], ["Ga", "16g", 0.2031, 0.1569, 0.3427]], "relaxed_in": "r²SCAN", "starting_structure": "a calculated one from the Materials Project"}, "values": {"sites": {"Rh1": {"Vzz_1e21_V_per_m2": null}, "Rh2": {"Vzz_1e21_V_per_m2": 1.09, "asymmetry": 0.67}, "Ga1": {"Vzz_1e21_V_per_m2": -15.7, "asymmetry": 0.01, "Vzz_axis": "along a (towards a neighbouring Rh)", "isotope": "69Ga", "quadrupole_coupling_size_MHz": 65.0, "highest_NQR_line_MHz": 32.5}, "Ga2": {"Vzz_1e21_V_per_m2": -15.0, "asymmetry": 0.01, "Vzz_axis": "along a (towards a neighbouring Rh)", "isotope": "69Ga", "quadrupole_coupling_size_MHz": 62.1, "highest_NQR_line_MHz": 31.1}, "Ga3": {"Vzz_1e21_V_per_m2": -12.7, "asymmetry": 0.62, "Vzz_axis": "along a (towards a neighbouring Rh)", "isotope": "69Ga", "quadrupole_coupling_size_MHz": 52.5, "highest_NQR_line_MHz": 27.9}, "Ga4": {"Vzz_1e21_V_per_m2": 3.58, "asymmetry": 0.48, "Vzz_axis": "at 83° to its shortest bond (to Rh)", "isotope": "69Ga", "quadrupole_coupling_size_MHz": 14.8, "highest_NQR_line_MHz": 7.68}, "Ga5": {"Vzz_1e21_V_per_m2": 3.6, "asymmetry": 0.76, "Vzz_axis": "at 81° to its shortest bond (to Rh)", "isotope": "69Ga", "quadrupole_coupling_size_MHz": 14.9, "highest_NQR_line_MHz": 8.13}, "Ga6": {"Vzz_1e21_V_per_m2": -2.21, "asymmetry": 0.97, "Vzz_axis": "towards a neighbouring Ga", "isotope": "69Ga", "quadrupole_coupling_size_MHz": 9.15, "highest_NQR_line_MHz": 5.25}, "Ga7": {"Vzz_1e21_V_per_m2": 7.8, "asymmetry": 0.45, "Vzz_axis": "at 86° to its shortest bond (to Rh)", "isotope": "69Ga", "quadrupole_coupling_size_MHz": 32.2, "highest_NQR_line_MHz": 16.7}}}, "ground_state": {"method": "r²SCAN", "program": "dft", "energy_above_hull_meV_per_atom": 0, "magnetic_order": "none"}, "notes_on_the_results": {"notes": ["In 10²¹ V/m², Vzz comes out as −0.19 (asymmetry 0.54) at Rh1. That isn't given as a value, since it changes much with the k-points.", "By Löwdin's projections, Ga1's p orbital along the axis of Vzz holds 0.81 electrons, and the two across it 0.58 each on average; Ga2's p orbital along the axis of Vzz holds 0.81 electrons, and the two across it 0.58 each on average; Ga3's p orbital along the axis of Vzz holds 0.78 electrons, and the two across it 0.58 each on average. These counts move charge from anions to cations, so they compare only between sites with like neighbours, and to about 0.03 electron. In our tests such counts followed large changes of a gradient, but not always those of about 10%.", "At Rh2, a coarser mesh of k-points may change the gradient by up to a quarter, or by 0.04 × 10²¹ V/m² where it is small.", "Where the asymmetry is near 1, Vzz's sign and axis say little."]}, "run_times": {"this_property": ["r²SCAN single point with electric field gradients, 2 runs (50 atoms): 60 s (80 k-points) and 74 s (120 k-points) on 16 vCPUs (AMD EPYC).", "r²SCAN single point (50 atoms, 120 k-points): 2.2 min on 16 vCPUs (AMD EPYC).", "Together these used 71 vCPU-minutes."]}}